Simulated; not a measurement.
{"formula": "AgInZrSe3", "space_group": "P2_1/m", "property": "band gap", "method": {"name": "HSE06, without phonons or spin–orbit coupling, but for the values that name the coupling", "program": "dft", "known_error": "In our tests on nine compounds of Cu with an early transition metal, HSE06 was usually too wide, by 0.3 eV on average, and in two such oxides of Ag it was within 0.25."}, "notes": ["HSE06's band edges were sought on its k-mesh, at points where the ground state's bands lie at or near their edges, and where its own levels pointed to a narrower gap. So a place that symmetry doesn't fix is usually taken from those bands, and is only rough.", "Coordinates of k are in the reciprocal axes of the conventional cell."], "structure": {"cell": {"a": 8.455, "b": 3.914, "c": 9.427, "beta": 107}, "sites": [["Ag", "2e", 0.0712, 0.25, 0.1065], ["In", "2e", 0.2279, 0.25, 0.7668], ["Zr", "2e", 0.6863, 0.25, 0.6592], ["Se", "2e", 0.1137, 0.25, 0.3895], ["Se", "2e", 0.5451, 0.25, 0.3543], ["Se", "2e", 0.7366, 0.25, 0.9509]], "relaxed_in": "r²SCAN+rVV10", "starting_structure": "a calculated one from the Alexandria database"}, "values": {"band_gap_eV": 0.79, "gap_type": "indirect", "valence_top_at": "zone-boundary point k = (0.5, 0, −0.5)", "conduction_bottom_at": "near k = (0.16, 0, 0.17)", "least_direct_gap_eV": 0.85, "least_direct_gap_at": "zone-boundary point k = (0.5, 0, −0.5)", "band_gap_with_spin_orbit_eV": 0.77}, "ground_state": {"method": "r²SCAN+rVV10", "program": "dft", "energy_above_hull_meV_per_atom": 110, "band_gap_eV": 0.47, "magnetic_order": "none"}, "notes_on_the_results": {"notes": ["The gap with spin–orbit coupling is HSE06's, less the 0.02 eV that the coupling takes from the gap in r²SCAN on this structure."]}, "run_times": {"this_property": ["HSE06 single point with band energies (12 atoms, 48 k-points, bands at 6 k-points): 41 s on 16 vCPUs (AMD EPYC).", "HSE06 single point (12 atoms, 48 k-points): 34 s on 16 vCPUs (AMD EPYC).", "r²SCAN single point, 2 runs (12 atoms): 13 s (36 k-points) and 26 s (140 k-points) on 4 vCPUs (AMD EPYC).", "r²SCAN single point with band energies (12 atoms, 80 k-points, bands at 139 k-points): 20 s on 16 vCPUs (AMD EPYC).", "r²SCAN single point with band energies (12 atoms, 80 k-points, bands at 33 k-points): 28 s on 4 vCPUs (AMD EPYC).", "r²SCAN+SOC single point with band energies (12 atoms, 48 k-points, with a search for the band edges over many further k-points): 12 s on 16 vCPUs (AMD EPYC).", "Together these used 33 vCPU-minutes.", "Of these, the runs added for a study of the band edges with spin–orbit coupling (methods run: r²SCAN, r²SCAN+SOC) used 13 vCPU-minutes.", "A calculation may also rest on runs that weren't added for it."]}}